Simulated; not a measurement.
{"material": "amorphous Nb₂O₅", "defect": "interstitial H", "method": "These results are calculated by density functional theory, in the hybrid HSE06 unless a key names another functional. The film is modelled by 6 periodic cells, with no surface, which were chosen from 8 for a low energy and a wide gap. First the learned potential PET-MAD-S 1.6 quenched them from the melt at about 60 K/ps, with springs to keep hot anions from pairing. r²SCAN then aged each by keeping whichever of over 100 local disturbances lowered it, and r²SCAN+rVV10 relaxed it to zero stress. Plain r²SCAN then relaxed its atoms once more. Each site is a random hollow of a cell. The film only relaxes about the defect, and isn't melted or annealed with it, so an impurity that was there during growth may be bonded otherwise. The search can move the defect by a bond or more, and to another place at each charge. Our plane-wave PAW DFT code relaxed each charge at fixed volume and spin, first in r²SCAN (500 eV) from distorted starts and from the neighbouring charges' structures, and then in HSE06 (450 eV) from the best of those, at Γ. Spin–orbit coupling and zero-point motion are left out. Charged cells have Kumagai and Oba's correction, and vertical levels that of Gake et al., both in our own code, with the film's dielectric constants from perturbation theory in r²SCAN, at Γ in one to three of its cells. A carrier that is trapped away from the defect gets a point charge of its own, even in a neutral cell. Where such a neutral has one pair and no spin, the defect's point charge is shifted by the dipole of the ions' moves. With a distant carrier the correction is rough, and can be off by more than the error stated below.", "known_error": "In our tests, mostly on vacancies, H and main-group guests in oxides and nitrides, a site's thermodynamic level in HSE06 moved by 0.05 eV in VASP at the same structures (root mean square), by 0.2 in a cell four times as large, and by 0.2 with 60% more starts, which moved a mean of six sites by 0.1. Most hardly moved, and a few by 1 eV or more. Those starts moved HSE06's vertical levels by 0.4 eV, and formation energies in both HSE06 and r²SCAN by 0.2, apart from two sites in Si₃N₄. Where we compared them, HSE06's gaps of such cells lay from about 1.5 eV under measured ones (SiO₂ and AlN) to about 1 over (Nb₂O₅), so whether a level near an edge is in a real film's gap isn't settled.", "check_against_measurements": "In HSE06, eleven vertical levels in amorphous oxides were 0.9 eV from measured absorption, photoemission and detrapping energies (root mean square), which misses our bar of 0.6, though an absorption also has the attraction that these leave out. The error in a change was 1.2 eV, against 2.1 for predicting none. HSE06's thermodynamic levels in two silicate glasses failed against redox potentials in melts: under 80% of pairs were in order, and changes were worse than predicting none. A melt compensates each charge and these cells don't, and the errors follow the defect's charge, by about 1 eV for each unit.", "warnings": ["Some of these results are doubtful; see the notes after them."], "definitions": "A level is the Fermi level at which two relaxed charges are equal in energy, whatever barrier lies between them. A vertical level keeps the atoms of its first charge, and has no attraction between electron and hole. Each method's edges are its own highest filled and lowest empty levels of the same cell with nothing added. They can be tail states, and they and the film's own traps can lie on the miscoordinated atoms that a fast quench leaves. U is the level at which a charge gains an electron less that at which it loses one. It is given only at sites where every carrier is on or beside the defect, so its mean needn't be the difference of the mean levels. A carrier counts as spread if under about half of it lies in a sphere of 15 atoms' volume. So small a cell can't hold a shallow, hydrogen-like state. A state with no unpaired electron is spin-restricted. Each method has its own state of each charge, which is the lowest that it found before any correction, except that one with a spread carrier has to be 0.7 eV lower to count, and one with a carrier trapped elsewhere 0.5 eV. Charges that weren't tried can be lower, as the film itself can trap further carriers. A bond is any contact within 0.45 Å of the covalent radii's sum that no third atom bridges at over 80°. But two cations, or two anions, that have two N or O neighbours in common count as bonded only if they share a filled orbital near the gap. Formation energies have the Fermi level at the method's own valence edge, and exchange atoms with H₂ molecules. They leave out what the glass itself gained, where undoing the defect shows a gain. An atom's spin or share is that in its Voronoi cell. Where a state lists contacts between the film's cations, two that have an N or O neighbour in common appear only if they share a filled orbital near the gap. A real bond can be missing from that list.", "charges_tried": ["+1", "0", "−1"], "site": "3 of 6", "place_angstrom": [3.61, 7.0, 3.66], "the_host_cells_atoms_by_number_of_bonds_in_r2scan": {"Nb": {"5": 15, "6": 15}, "O": {"1": 1, "2": 58, "3": 16}}, "structure_before_relaxing_made_from_the_r2scan_host": {"lattice_angstrom": [[11.75, 0.633, -0.668], [0.645, 11.845, -0.125], [-0.666, -0.126, 11.288]], "positions_angstrom": {"Nb1": [1.03, 0.92, 2.02], "Nb2": [6.25, 6.37, 5.54], "Nb3": [9.47, 6.59, 7.51], "Nb4": [0.09, 5.66, 10.86], "Nb5": [8.67, 11.7, 2.58], "Nb6": [3.38, 1.25, 7.48], "Nb7": [7.67, 9.99, 5.07], "Nb8": [6.0, 10.78, 8.37], "Nb9": [1.45, 8.86, 9.73], "Nb10": [4.15, 7.57, 7.63], "Nb11": [0.58, 3.43, 3.97], "Nb12": [4.41, 10.89, 3.3], "Nb13": [10.33, 3.9, 0.17], "Nb14": [7.87, 1.0, 9.8], "Nb15": [3.02, 8.23, 1.45], "Nb16": [5.35, 5.57, 0.38], "Nb17": [8.55, 8.78, 1.17], "Nb18": [7.04, 7.08, 9.2], "Nb19": [11.42, 10.81, 0.43], "Nb20": [7.35, 1.25, 6.17], "Nb21": [3.65, 2.7, 1.83], "Nb22": [4.13, 3.24, 5.2], "Nb23": [2.99, 4.23, 8.83], "Nb24": [11.64, 7.61, 2.38], "Nb25": [9.48, 4.25, 5.51], "Nb26": [8.15, 5.89, 2.36], "Nb27": [5.71, 0.15, 0.56], "Nb28": [2.42, 10.56, 6.39], "Nb29": [11.21, 9.23, 5.81], "Nb30": [0.96, 0.78, 9.57], "O31": [3.59, 1.39, 5.61], "O32": [8.13, 5.75, 6.13], "O33": [9.82, 11.8, 10.52], "O34": [11.18, 2.21, 0.68], "O35": [1.4, 8.02, 2.43], "O36": [2.39, 2.18, 9.06], "O37": [2.99, 0.69, 2.69], "O38": [10.12, 4.75, 7.2], "O39": [0.55, 10.19, 6.32], "O40": [8.37, 9.8, 3.23], "O41": [4.38, 6.92, 1.26], "O42": [5.96, 10.76, 4.26], "O43": [0.61, 1.54, 3.81], "O44": [8.98, 5.08, 0.81], "O45": [5.41, 10.92, 1.61], "O46": [3.13, 9.54, 0.25], "O47": [1.53, 0.48, 7.44], "O48": [7.92, 1.45, 7.94], "O49": [4.5, 1.59, 0.55], "O50": [10.93, 4.51, 10.37], "O51": [11.27, 4.06, 4.86], "O52": [7.1, 8.36, 5.47], "O53": [9.52, 9.92, 5.86], "O54": [7.16, 11.25, 6.5], "O55": [5.01, 0.95, 8.31], "O56": [6.58, 4.9, 1.52], "O57": [6.75, 6.25, 3.79], "O58": [10.7, 7.01, 9.0], "O59": [3.63, 3.28, 7.21], "O60": [3.09, 8.11, 9.21], "O61": [2.89, 8.8, 6.75], "O62": [5.62, 6.55, 10.44], "O63": [-0.64, 1.27, 9.3], "O64": [8.01, 10.63, 0.9], "O65": [1.81, 2.95, 2.11], "O66": [8.24, 7.96, 7.9], "O67": [11.47, 8.71, 4.04], "O68": [10.56, 7.38, 6.26], "O69": [1.22, 10.91, 1.94], "O70": [9.6, 7.29, 2.31], "O71": [5.97, 2.27, 5.8], "O72": [6.38, 1.14, 10.79], "O73": [8.73, 2.6, 5.62], "O74": [1.8, 1.0, 0.18], "O75": [5.57, 8.88, 8.31], "O76": [5.22, 10.97, 10.11], "O77": [4.25, 11.04, 7.22], "O78": [11.06, 4.28, 2.01], "O79": [1.36, 7.1, 11.11], "O80": [8.55, 2.7, 10.36], "O81": [10.53, 9.32, 1.21], "O82": [6.77, 1.03, 2.1], "O83": [4.68, 2.9, 3.36], "O84": [1.67, 10.66, 9.24], "O85": [4.66, 7.4, 5.75], "O86": [0.39, 8.4, 8.26], "O87": [2.94, 10.87, 4.67], "O88": [5.23, 4.76, 5.5], "O89": [3.89, 9.15, 2.89], "O90": [11.77, 6.78, 0.6], "O91": [7.25, 7.58, 1.66], "O92": [7.82, 8.21, 10.68], "O93": [10.33, 11.96, 1.94], "O94": [0.59, 5.56, 3.88], "O95": [3.26, 5.87, 7.88], "O96": [4.34, 4.32, 10.01], "O97": [5.9, 6.48, 7.7], "O98": [8.22, 5.74, 9.12], "O99": [8.58, 12.06, 4.48], "O100": [3.9, 4.32, 1.0], "O101": [2.45, 3.8, 4.68], "O102": [8.96, 4.92, 3.73], "O103": [1.45, 4.71, 9.76], "O104": [7.69, 11.03, 9.02], "O105": [-0.15, 9.23, 11.01], "H106": [3.61, 7.0, 3.66]}}, "gap_in_hse06_ev": 4.45, "gap_in_r2scan_ev": 3.34, "levels": [{"charges": "+1/0", "above_valence_edge_in_hse06_ev": 4.3, "below_conduction_edge_in_hse06_ev": 0.15, "above_valence_edge_in_r2scan_ev": 3.6, "notes_on_hse06": ["Here the spin changes on the atoms beside the H, and hardly on the H itself."]}, {"charges": "0/−1", "above_valence_edge_in_hse06_ev": 4.36, "below_conduction_edge_in_hse06_ev": 0.09, "above_valence_edge_in_r2scan_ev": 3.3, "notes_on_hse06": ["Here the spin changes on the atoms beside the H, and hardly on the H itself."]}], "vertical_levels": [{"from_charge": "0", "to_charge": "+1", "above_valence_edge_in_hse06_ev": 2.91, "below_conduction_edge_in_hse06_ev": 1.53}, {"from_charge": "−1", "to_charge": "0", "above_valence_edge_in_hse06_ev": 0.33, "below_conduction_edge_in_hse06_ev": 4.11}], "u_by_charge_in_hse06_ev": {"0": 0.06}, "states_in_hse06": [{"charge": "+1", "unpaired_electrons": 0, "carriers": "on or beside the defect", "lowest_of_the_charges_tried_at_fermi_levels": "below 4.30 eV", "formation_energy_in_hse06_ev": -3.94, "formation_energy_in_r2scan_ev": -3.12, "correction_included_in_hse06_ev": 0.06, "bonds_of_the_added_H": "O at 0.96 Å", "unpaired_electrons_tried_in_either_method": [0], "starts": {"HSE06": 1, "r²SCAN": 22}, "largest_force_ev_per_angstrom": 0.027, "relaxed_positions_of_atoms_that_moved_over_0.15_angstrom": {"Nb10": [4.08, 7.65, 7.75], "H106": [4.16, 7.89, 5.01]}}, {"charge": "0", "unpaired_electrons": 1, "carriers": "on or beside the defect", "lowest_of_the_charges_tried_at_fermi_levels": "above 4.30 eV and below 4.36 eV", "formation_energy_in_hse06_ev": 0.35, "formation_energy_in_r2scan_ev": 0.48, "bonds_of_the_added_H": "O at 0.96 Å", "atoms_with_most_spin": [{"atom": "Nb24", "spin": 0.69, "from_the_added_atom_angstrom": 2.6, "bonds": "O at 1.95, O at 2.01, O at 2.02, O at 2.02, O at 2.03, O at 2.22 Å"}], "other_minima": [{"uncorrected_energy_over_this_in_hse06_ev": -0.25, "unpaired_electrons": 1, "carriers": "some trapped elsewhere in the film"}], "unpaired_electrons_tried_in_either_method": [1], "starts": {"HSE06": 2, "r²SCAN": 21}, "largest_force_ev_per_angstrom": 0.044, "relaxed_positions_of_atoms_that_moved_over_0.15_angstrom": {"Nb24": [11.57, 7.72, 2.31], "O78": [11.18, 4.4, 1.99], "O94": [0.79, 5.61, 3.94], "H106": [1.35, 5.89, 4.68]}}, {"charge": "−1", "unpaired_electrons": 0, "lowest_of_the_charges_tried_at_fermi_levels": "above 4.36 eV", "formation_energy_in_hse06_ev": 4.71, "formation_energy_in_r2scan_ev": 3.77, "correction_included_in_hse06_ev": 0.02, "bonds_of_the_added_H": "Nb at 1.92, Nb at 2.05 Å", "other_minima": [{"uncorrected_energy_over_this_in_hse06_ev": -0.18, "unpaired_electrons": 2, "carriers": "some trapped elsewhere in the film"}, {"uncorrected_energy_over_this_in_hse06_ev": 0.07, "unpaired_electrons": 0}], "unpaired_electrons_tried_in_either_method": [0, 2], "starts": {"HSE06": 3, "r²SCAN": 20}, "largest_force_ev_per_angstrom": 0.029, "relaxed_positions_of_atoms_that_moved_over_0.15_angstrom": {"Nb1": [1.0, 1.06, 2.19], "Nb11": [0.54, 3.67, 3.94], "Nb15": [2.91, 8.18, 1.58], "Nb19": [11.55, 10.72, 0.5], "Nb21": [3.54, 2.64, 1.68], "Nb24": [11.81, 7.71, 2.17], "Nb30": [1.12, 0.85, 9.76], "O35": [1.11, 8.65, 2.22], "O46": [3.13, 9.38, 0.3], "O47": [1.6, 0.46, 7.57], "O49": [4.67, 1.55, 0.59], "O63": [-0.47, 1.34, 9.48], "O65": [1.79, 3.06, 2.31], "O69": [1.27, 11.09, 1.77], "O74": [2.06, 1.43, 0.34], "O83": [4.49, 2.89, 3.28], "O84": [1.72, 10.74, 9.52], "O93": [10.42, 11.84, 2.01], "H106": [1.91, 6.64, 2.51]}}], "notes_on_the_results": {"warnings": ["A later check found that this learned potential's quench tends to leave Nb₂O₅ too open. We haven't tested how that affects the defects."]}}